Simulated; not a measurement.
{"formula": "WCo2Ni6", "space_group": "C2/m", "property": "magnetic ground state among collinear orders", "method": {"name": "r²SCAN", "program": "dft", "known_error": "On metals of V to Ni other than oxides and halides in our tests, it told rightly whether a magnet has a net moment or is an antiferromagnet in 82 of 96, made strong magnets' net moments 14% too large on average, and gave moments to 13 of 22 that have no magnetic order. Its competing phases and elements may have used any of our builds. Put on one zero, their energies agreed within 0.13 meV per atom in nine of ten, but about one magnetic run in fifty ended in another state."}, "notes": ["The moments are spins alone, and a site's is that within a sphere whose radius is about 0.4 of its atom's shortest bond.", "A label such as Ni1 counts that element's sites, in the structure's order.", "The values with spin–orbit coupling rest on a further run, with no atom moved and the spins started along c. All the others leave it out.", "Moments that are too large can reverse the polarisation's sign, as they do in iron.", "r²SCAN puts the magnetic metals Cr, Fe and Co too low in energy beside many of their compounds, so one that has been made can seem unstable, most of all where that element is among its competing phases.", "In our tests r²SCAN made most magnetic metals' net moments too large, a few by over half. A weak moment can be several times too large, and even a large one may not be real."], "caution": "Some of these results are doubtful; see the notes after them.", "structure": {"cell": {"a": 10.706, "b": 3.517, "c": 5.568, "beta": 108.66}, "sites": [["W", "2a", 0, 0, 0], ["Co", "4i", 0.444, 0, 0.6588], ["Ni", "4i", 0.1124, 0, 0.6674], ["Ni", "4i", 0.2239, 0, 0.3366], ["Ni", "4i", 0.3325, 0, 0.9965]], "relaxed_in": "r²SCAN", "starting_structure": "a calculated one from the Alexandria database"}, "values": {"magnetic_order": "ferromagnetic", "kind_of_order_is_decided_in_this_method": true, "net_moment_μB_per_formula_unit": 4.94, "magnetisation_T": 0.58, "site_moments_μB": {"W": -0.22, "Co": 1.54, "Ni1": 0.46, "Ni2": 0.5, "Ni3": 0.34}, "spin_polarisation_at_fermi_level_percent": -42, "with_spin_orbit": {"sizes_of_spin_moments_μB": {"W": 0.22, "Co": 1.53, "Ni": {"from": 0.32, "to": 0.48}}, "net_spin_moment_μB_per_formula_unit": 4.79}, "without_it_on_the_same_k_points": {"sizes_of_spin_moments_μB": {"W": 0.22, "Co": 1.53, "Ni": {"from": 0.32, "to": 0.48}}, "net_spin_moment_μB_per_formula_unit": 4.79}, "list_of_orders": [{"order": "parallel spins", "energy_meV_per_magnetic_atom": 0}, {"order": "spins opposed in none of the Co–Co pairs at 2.43 Å, all at 3.60 Å and none at 4.33 Å", "energy_meV_per_magnetic_atom": 19.1}, {"order": "spins opposed in none of the Co–Co pairs at 2.43 Å, all at 3.60 Å and all at 4.33 Å", "energy_meV_per_magnetic_atom": 46}, {"order": "spins opposed in none of the Co–Co pairs at 2.43 Å, half at 3.60 Å and all at 4.33 Å", "energy_meV_per_magnetic_atom": 56}, {"order": "spins opposed in all of the Co–Co pairs at 2.43 Å, all at 3.60 Å and none at 4.33 Å", "energy_meV_per_magnetic_atom": 78}]}, "ground_state": {"method": "r²SCAN", "program": "dft", "energy_above_hull_meV_per_atom": 95}, "notes_on_the_results": {"notes": ["By their coarse meshes of k-points, the list's energies can be several meV off.", "The polarisation is averaged over about 0.1 eV, and is negative since it favours the minority spin.", "This is the lowest state found from 15 collinear starts. The list's distances and energies, per Co, are from rougher runs with fewer k-points, on the structure relaxed from parallel spins. With the two compared states relaxed and with the full k-points, the best other state lies 15.5 meV per Co higher. The list leaves out further states, from +62 up."]}}